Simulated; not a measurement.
{"formula": "SrCN2", "space_group": "R-3m", "property": "point defect", "of": {"defect": "O on N's site"}, "method": {"name": "DD-RSH-CAM supercell at one k-point, with the atoms held where r²SCAN left them after a search in PBEsol, and corrected for its size", "program": "VASP 6.6.1, with our DFT code for the band gap and the permittivities, and pydefect 0.10.1 for the correction", "known_error": "Seventeen donors' levels were 0.19 eV from measured ones on average, but the six deeper than 0.1 eV were 0.4 off and the worst 1.7."}, "notes": ["Charges from +1 to −1 were calculated, in a supercell of 48 atoms whose images lie 9.7 Å apart. There, at one mean-value k-point, away from Γ, VASP relaxed eight defect structures with PBEsol, and then, with r²SCAN, the best at each charge that the defect held. A relaxation stops, often at its first step in the second functional, once it is predicted to gain under 4 meV more in the first or 8 meV in the second, and that gain is counted. One that runs out of steps may have up to 50 meV left. The size correction (after Kumagai and Oba) uses a static permittivity of 6.2 to 9.5 by axis.", "Only the nearest neighbours are listed, so longer bonds may be left out.", "The remaining notes are on the crystal's structure and ground state.", "The gap in r²SCAN is typically 20 to 30% too narrow, by our tests."], "caution": "Some of these results are doubtful; see the notes after them.", "structure": {"cell": {"a": 3.973, "c": 15.095}, "sites": [["Sr", "3a", 0, 0, 0], ["C", "3b", 0, 0, 0.5], ["N", "6c", 0, 0, 0.4185]], "relaxed_in": "r²SCAN", "starting_structure": "a measured one from the Crystallography Open Database"}, "values": {"host_band_gap_eV": 5.98, "stable_charges": [1, 0, -1], "transition_levels": [{"charges": "+1/0", "above_valence_band_eV": 4.32, "below_conduction_band_eV": 1.66}, {"charges": "0/-1", "above_valence_band_eV": 4.55, "below_conduction_band_eV": 1.43}]}, "ground_state": {"method": "r²SCAN", "program": "our DFT code", "energy_above_hull_meV_per_atom": 0, "magnetic_order": "none"}, "notes_on_the_results": {"notes": ["VASP then ran DD-RSH-CAM on three of the defect's structures and on the perfect cell, with the atoms held. Those are the states that were stable in r²SCAN or might become so, and the hybrid hasn't tested any other charge. The valence-band top is the perfect cell's highest level, moved by r²SCAN's step from its k-point to the true top, and the gap of 6.0 eV is DD-RSH-CAM's by our DFT code. DD-RSH-CAM's share of exact exchange falls from 100% at short range to 33% at long range, which is the inverse of the crystal's electronic permittivity, and is half way between at 0.4 Å.", "As the Fermi level rises through the gap, the defect's charge goes from +1 to 0, then −1. (+1/0) lies 4.32 eV above the valence-band top and 1.66 eV below the conduction-band bottom. (0/−1) lies 4.55 eV above the valence-band top and 1.43 eV below the conduction-band bottom.", "Counting from the valence-band top, the study from r²SCAN's energies, in HSE06's gap of 4.4 eV, has (+1/0) at 2.99 eV; (0/−1) at 3.15 eV. That puts (+1/0) 1.39 eV and (0/−1) 1.23 eV below HSE06's conduction-band bottom.", "At a charge of +1, it has 1 C at 1.22 Å, where N had 1 C at 1.23 Å. At a charge of 0, with one unpaired electron and 94% of the atoms' spin on one C, one N and one O, it has 1 C at 1.32 Å, where N had 1 C at 1.23 Å. At a charge of −1, it has 1 C at 1.42 Å, where N had 1 C at 1.23 Å.", "At a charge of +1, DD-RSH-CAM leaves a force of 1.3 eV/Å, net of any in the perfect cell, on an atom, so that state might gain up to some tenths of an eV by relaxing.", "The charge 0 is stable by only 0.11 eV, which is within this method's error, so it may not be stable at all.", "Another form of this crystal is 1 meV per atom lower, so this one may be unstable to a distortion that this supercell can't hold."]}, "run_times": {"this_property": ["Our DFT code, r²SCAN DFPT permittivity and Born charges with their ground state (4 atoms, 196 k-points, further k-points of its own for the field's response): 9 s on 4 vCPUs (AMD EPYC).", "Our DFT code, RPA@r²SCAN dielectric matrix at one q-point with its ground state (4 atoms, 2×2×2 k-mesh, 617 empty bands, 150 eV screening cutoff): 5 s on 4 vCPUs (AMD EPYC).", "Our DFT code, DD-RSH-CAM single point (4 atoms, 108 k-points): 7 s on 16 vCPUs (AMD EPYC).", "Our DFT code, DD-RSH-CAM's screened stand-in single point with band energies (4 atoms, 108 k-points, bands at 2 k-points): 13 s on 16 vCPUs (AMD EPYC).", "Our DFT code, r²SCAN single point (4 atoms, 196 k-points): 4 s on 4 vCPUs (AMD EPYC).", "Our DFT code, HSE06 single point with band energies (4 atoms, 108 k-points, bands at 2 k-points): 7 s on 16 vCPUs (AMD EPYC).", "Our DFT code, r²SCAN single point with band energies (4 atoms, 320 k-points, bands at 4 k-points): 6 s on 4 vCPUs (AMD EPYC).", "Our DFT code, r²SCAN DFPT Γ-point phonons, permittivity and Born charges with their ground state (4 atoms, 196 k-points, further k-points of its own for the field's response): 16 s on 4 vCPUs (AMD EPYC).", "pydefect, finite-size charge corrections, 9 runs: 2 to 4 s each on 4 vCPUs (AMD EPYC), summing to 29 s.", "Its runs, timed or not, include those on the perfect crystal, and the semilocal search for the defect's structures."]}}